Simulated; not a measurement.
{"series": "Loss of F from MF4 as a radical, in the gas", "what_changes": "the central atom, M", "about": "These values are gathered from the members' own records, and the series may have further members that aren't given here. A pair of members is compared in the methods that have both. The methods disagree on it if two put it in opposite orders, each by more than any stated margin, and it's otherwise too close to tell if one is within that margin. Signs are counted likewise. A percentage is null where the mean size is within the margin. Agreement between methods doesn't show that they're right.", "quantities": [{"quantity": "the reaction's enthalpy at 298 K, in kJ/mol", "methods_and_checks": [{"for": ["TiF4", "ZrF4", "HfF4", "VF4", "NbF4", "CrF4", "MoF4", "WF4", "ReF4", "RuF4", "IrF4", "PtF4"], "about": "Single points, in Gaussian bases, on PBE0-D3(BJ) structures, with shared vibrational and spin–orbit terms. CCSD(T) is in a triple-zeta basis, with MP2's correction to quadruple zeta. A member may never have been made. The check that follows covers only the members that are marked as within it. On 30 measured transition metals' bond enthalpies (nearly all to F, Cl or methyl, and none of them to Zr or Hf), ωB97M-V is off by a mean of 18 kJ/mol (4.8%), and passes the marks that were set beforehand."}, {"for": ["CF4", "SiF4", "GeF4", "SnF4", "PbF4", "PF4", "SF4"], "about": "Single points, in Gaussian bases, on PBE0-D3(BJ) structures, with shared vibrational and spin–orbit terms. CCSD(T) is in a triple-zeta basis, with MP2's correction to quadruple zeta. A member may never have been made. The check that follows covers only the members that are marked as within it. On 36 measured main-group bond enthalpies (nearly all to H, halogens or alkyls, and none of them to Ga or In), ωB97M-V is off by a mean of 10 kJ/mol (3.1%), and passes the marks that were set beforehand."}], "members": [{"member": "TiF4", "note": "It's within the check.", "ωB97M-V": 541.7, "PBE0-D3(BJ)": 543.2, "r²SCAN-D4": 584.0, "ωB97M(2)": 553.0, "CCSD(T)": 552.2}, {"member": "ZrF4", "ωB97M-V": 651.7, "PBE0-D3(BJ)": 638.2, "r²SCAN-D4": 650.7, "ωB97M(2)": 648.6, "CCSD(T)": 650.5}, {"member": "HfF4", "ωB97M-V": 665.3, "PBE0-D3(BJ)": 648.9, "r²SCAN-D4": 662.4, "ωB97M(2)": 660.6, "CCSD(T)": 674.3}, {"member": "VF4", "note": "It's within the check. The DFT code warned of VF3 in CCSD(T) (reference not lowest), so that method's value is less sure.", "ωB97M-V": 438.8, "PBE0-D3(BJ)": 440.9, "r²SCAN-D4": 489.7, "ωB97M(2)": 455.1, "CCSD(T)": 444.1}, {"member": "NbF4", "note": "In ωB97M-V the broken-symmetry singlet (a mixture of spins, with ⟨S²⟩ = 0.54 in ωB97M-V) of NbF3 is only 6 kJ/mol higher, which is too little to be sure of its spin.", "ωB97M-V": 553.3, "PBE0-D3(BJ)": 544.5, "r²SCAN-D4": 566.4, "ωB97M(2)": 552.4, "CCSD(T)": 549.8}, {"member": "CrF4", "note": "It's within the check.", "ωB97M-V": 360.6, "PBE0-D3(BJ)": 357.8, "r²SCAN-D4": 424.8, "ωB97M(2)": 384.2, "CCSD(T)": 358.8}, {"member": "MoF4", "note": "It's within the check.", "ωB97M-V": 435.5, "PBE0-D3(BJ)": 430.4, "r²SCAN-D4": 455.9, "ωB97M(2)": 437.8, "CCSD(T)": 426.5}, {"member": "WF4", "note": "It's within the check.", "ωB97M-V": 519.0, "PBE0-D3(BJ)": 491.3, "r²SCAN-D4": 524.8, "ωB97M(2)": 528.5, "CCSD(T)": 524.0}, {"member": "ReF4", "note": "It's within the check.", "ωB97M-V": 448.0, "PBE0-D3(BJ)": 456.9, "r²SCAN-D4": 476.9, "ωB97M(2)": 450.2, "CCSD(T)": 448.0}, {"member": "RuF4", "ωB97M-V": 323.5, "PBE0-D3(BJ)": 341.7, "r²SCAN-D4": 388.4, "ωB97M(2)": 336.3, "CCSD(T)": 338.4}, {"member": "IrF4", "note": "The DFT code warned of IrF3 in CCSD(T) (reference not lowest), so that method's value is less sure.", "ωB97M-V": 372.7, "PBE0-D3(BJ)": 382.1, "r²SCAN-D4": 422.4, "ωB97M(2)": 375.8, "CCSD(T)": 374.2}, {"member": "PtF4", "note": "PtF4 has a degenerate ground state, whose spin–orbit lowering (about 20 kJ/mol to first order) is treated only roughly, and may be missed in part or wholly. Every method shares that error. The DFT code warned of PtF4 in CCSD(T) (reference not lowest), so that method's value is less sure.", "ωB97M-V": 269.2, "PBE0-D3(BJ)": 287.7, "r²SCAN-D4": 337.5, "ωB97M(2)": 277.5, "CCSD(T)": 269.8}, {"member": "CF4", "note": "It's within the check.", "ωB97M-V": 544.7, "PBE0-D3(BJ)": 525.4, "r²SCAN-D4": 525.0, "ωB97M(2)": 539.4, "CCSD(T)": 540.4}, {"member": "SiF4", "note": "It's within the check.", "ωB97M-V": 681.2, "PBE0-D3(BJ)": 654.2, "r²SCAN-D4": 664.1, "ωB97M(2)": 675.5, "CCSD(T)": 686.8}, {"member": "GeF4", "note": "It's within the check.", "ωB97M-V": 507.8, "PBE0-D3(BJ)": 498.4, "r²SCAN-D4": 505.4, "ωB97M(2)": 516.2, "CCSD(T)": 526.0}, {"member": "SnF4", "note": "It's within the check.", "ωB97M-V": 442.3, "PBE0-D3(BJ)": 429.2, "r²SCAN-D4": 437.6, "ωB97M(2)": 446.4, "CCSD(T)": 450.0}, {"member": "PbF4", "note": "It's within the check.", "ωB97M-V": 302.2, "PBE0-D3(BJ)": 285.2, "r²SCAN-D4": 291.2, "ωB97M(2)": 310.6, "CCSD(T)": 307.0}, {"member": "PF4", "note": "It's within the check.", "ωB97M-V": 225.2, "PBE0-D3(BJ)": 241.9, "r²SCAN-D4": 265.1, "ωB97M(2)": 222.1, "CCSD(T)": 225.8}, {"member": "SF4", "ωB97M-V": 396.3, "PBE0-D3(BJ)": 379.2, "r²SCAN-D4": 386.3, "ωB97M(2)": 392.0, "CCSD(T)": 395.5}], "agreement": {"margin": 4.0, "all methods": {"on_each_member's_sign": {"agree": 19, "disagree": 0}, "on_each_pair's_order": {"agree": 156, "disagree": 9, "too_close_to_tell": 6}}, "PBE0-D3(BJ) against ωB97M-V": {"on_each_member's_sign": {"agree": 19, "disagree": 0}, "on_each_pair's_order": {"agree": 163, "disagree": 1, "too_close_to_tell": 7}, "mean_difference": -5.36, "mean_absolute_difference_as_percent_of_the_mean_size": 2.9, "mean_absolute_difference_in_changes_between_members_as_percent_of_their_mean_size": 11.1}, "r²SCAN-D4 against ωB97M-V": {"on_each_member's_sign": {"agree": 19, "disagree": 0}, "on_each_pair's_order": {"agree": 158, "disagree": 6, "too_close_to_tell": 7}, "mean_difference": 20.0, "mean_absolute_difference_as_percent_of_the_mean_size": 6.0, "mean_absolute_difference_in_changes_between_members_as_percent_of_their_mean_size": 22.7}, "ωB97M(2) against ωB97M-V": {"on_each_member's_sign": {"agree": 19, "disagree": 0}, "on_each_pair's_order": {"agree": 164, "disagree": 2, "too_close_to_tell": 5}, "mean_difference": 4.38, "mean_absolute_difference_as_percent_of_the_mean_size": 1.6, "mean_absolute_difference_in_changes_between_members_as_percent_of_their_mean_size": 6.1}, "CCSD(T) against ωB97M-V": {"on_each_member's_sign": {"agree": 19, "disagree": 0}, "on_each_pair's_order": {"agree": 164, "disagree": 0, "too_close_to_tell": 7}, "mean_difference": 3.32, "mean_absolute_difference_as_percent_of_the_mean_size": 1.2, "mean_absolute_difference_in_changes_between_members_as_percent_of_their_mean_size": 5.0}}}, {"quantity": "the length of the bond that breaks, in Å", "methods_and_checks": ["Relaxed in PBE0-D3(BJ), in the DFT code. On 33 measured gas-phase bond lengths, PBE0-D3(BJ) is off by a mean of 0.009 Å (0.5%), and passes the marks that were set beforehand."], "members": [{"member": "TiF4", "PBE0-D3(BJ)": 1.741}, {"member": "ZrF4", "PBE0-D3(BJ)": 1.891}, {"member": "HfF4", "PBE0-D3(BJ)": 1.887}, {"member": "VF4", "PBE0-D3(BJ)": 1.717}, {"member": "NbF4", "PBE0-D3(BJ)": 1.856}, {"member": "CrF4", "PBE0-D3(BJ)": 1.699}, {"member": "MoF4", "PBE0-D3(BJ)": 1.848}, {"member": "WF4", "PBE0-D3(BJ)": 1.821}, {"member": "ReF4", "PBE0-D3(BJ)": 1.85}, {"member": "RuF4", "PBE0-D3(BJ)": 1.836}, {"member": "IrF4", "PBE0-D3(BJ)": 1.83}, {"member": "PtF4", "PBE0-D3(BJ)": 1.865}, {"member": "CF4", "PBE0-D3(BJ)": 1.318}, {"member": "SiF4", "PBE0-D3(BJ)": 1.561}, {"member": "GeF4", "PBE0-D3(BJ)": 1.686}, {"member": "SnF4", "PBE0-D3(BJ)": 1.879}, {"member": "PbF4", "PBE0-D3(BJ)": 1.972}, {"member": "PF4", "PBE0-D3(BJ)": 1.603}, {"member": "SF4", "PBE0-D3(BJ)": 1.651}]}]}